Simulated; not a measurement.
{"formula": "YNi3ZnB", "space_group": "P6/mmm", "property": "plasma frequency and Fermi velocity", "method": {"name": "r²SCAN", "program": "The DFT code and BoltzTraP2 26.3.1", "known_error": "In our tests on 28 metals, its plasma frequencies missed the measured ones by 13% in the median and were mostly too high, most of all in the magnets Fe and FeSn, at 1.7 and 2.6 times the measured."}, "notes": ["BoltzTraP2 interpolated the bands from 296 irreducible k-points. The sums over the Fermi surface are at 300 K, without spin–orbit coupling. The plasma frequency is Drude's, unscreened. All electrons are taken to have one mean free path λ, which isn't calculated. Correlations that make electrons heavier are left out."], "structure": {"cell": {"a": 5.1, "c": 6.774}, "sites": [["Y", "1a", 0, 0, 0], ["Y", "1b", 0, 0, 0.5], ["Ni", "6i", 0.5, 0, 0.2979], ["Zn", "2c", "1/3", "2/3", 0], ["B", "2d", "1/3", "2/3", 0.5]], "relaxed_in": "r²SCAN", "starting_structure": "a calculated one, made by putting other elements into a structure from the Materials Project or the Crystallography Open Database and relaxing it with the learned potential PET-OMat"}, "values": {"plasma_frequency_eV": 3.71, "rms_fermi_velocity_1e5_m_per_s": 4.34, "resistivity_times_mean_free_path_1e-16_ohm_m2": 17.2, "lowest_plasma_frequency_eV": 3.12, "highest_plasma_frequency_eV": 4.68, "resistivity_times_mean_free_path_along_best_axis_1e-16_ohm_m2": 13.8, "resistivity_times_mean_free_path_along_worst_axis_1e-16_ohm_m2": 19.5}, "ground_state": {"method": "r²SCAN", "program": "dft", "energy_above_hull_meV_per_atom": 0, "magnetic_order": "none"}, "notes_on_the_results": {"notes": ["The plasma frequency is 3.12 eV in the ab plane and 4.68 along c, with a root mean square of 3.71. On their own k-mesh, these sums have 0.36 states per eV and atom at the Fermi level.", "The resistivity times λ is 19.5 × 10⁻¹⁶ Ω m² in the ab plane and 13.8 along c, with a harmonic mean of 17.2."]}, "run_times": {"this_property": ["r²SCAN single point with band energies (12 atoms, 384 k-points, bands at 48 k-points): 18 s on 4 vCPUs (AMD EPYC).", "r²SCAN single point with band energies, 4 runs (12 atoms, 384 k-points): from 8 s (bands at 126 k-points) to 23 s (bands at 320 k-points) on 16 vCPUs, summing to 59 s.", "BoltzTraP2, band interpolation and Boltzmann transport, 3 runs (12 atoms, 9 bands): from 5 s (48 irreducible k-points) to 7 s (296 irreducible k-points) on 4 vCPUs (AMD EPYC), summing to 17 s.", "Together these used 18 vCPU-minutes."]}}